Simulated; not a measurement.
{"formula": "SnTe2", "space_group": "P-3m1", "property": "optical response and colour of a metal", "method": {"name": "r²SCAN+rVV10", "program": "dft", "known_error": "In our tests on 21 metals, its reflectance near 633 nm missed the measured one by 4 percentage points in the median, but by 19 to 28 in copper, TiN and AuAl₂, and in an earlier test by 38 in VN."}, "notes": ["The spectrum is that of independent particles, without local fields or spin–orbit coupling. The free electrons' damping isn't calculated, but taken as 0.1 eV. The transitions between bands are smeared by 0.1 eV, and their lifetimes, which would smooth peaks and dips, are left out.", "A reflectance is a flat surface's at normal incidence, and the colour is that of its mirror reflection in daylight. They and ε are means over polarisations. The film is free-standing and has that mean ε, and the sunlight is AM1.5G. The sphere is far smaller than the wavelength, and a value for a range is a mean over photon energy. The dip is the lowest clear local minimum from 390 to 750 nm, and its place is only rough.", "Local fields would change ε most for light polarised perpendicular to its layers.", "The lowest plasmon is taken as the first energy at which ε₁ rises through zero with an ε₂ under 2, or under 5 if that zero is sharp. The strongest peak of energy loss can lie far higher. Over 8 eV ε₁ often grazes zero, so the plasmon can be many eV wide, and another zero could have counted. Its energy hasn't been tested against measurement."], "caution": "The crystal's structure or ground state is in some doubt; see the notes after the results.", "structure": {"cell": {"a": 4.14, "c": 6.513}, "sites": [["Sn", "1a", 0, 0, 0], ["Te", "2d", "1/3", "2/3", 0.2678]], "relaxed_in": "r²SCAN+rVV10", "starting_structure": "a calculated one from the Alexandria database"}, "values": {"unscreened_plasma_energy_of_free_electrons_eV": 2.16, "least_unscreened_plasma_energy_over_polarisations_eV": 1.98, "polarisation_of_plasmon_and_onset": "along c", "lowest_plasmon_eV": 15.72, "interband_onset_eV": null, "reflectance_percent": {"450 nm": 32, "550 nm": 41, "633 nm": 43, "650 nm": 45}, "permittivity_at_633_nm": {"ε1": 3.2, "ε2": 12}, "dip_in_reflectance": {"wavelength_nm": 450, "reflectance_percent": 32}, "interband_ε2": {"0.5 eV": 1.8, "0.75 eV": 10, "1 eV": 17, "1.25 eV": 17, "1.5 eV": 24, "2 eV": 11, "3 eV": 9.3, "5 eV": 9.5}, "colour_CIELAB": {"L*": 70, "a*": -3, "b*": 8, "C*": 9}, "sunlight_absorbed_by_an_opaque_piece_percent": 55, "daylight_through_a_10_nm_film_percent": 35, "width_of_hyperbolic_range_eV": 0.0, "absorption_of_a_small_sphere_in_water_um2_per_um3": {"400 to 700 nm": 13, "700 to 1350 nm": 4.1}, "mean_interband_ε2_from_800_to_2500_nm": 14}, "ground_state": {"method": "r²SCAN+rVV10", "program": "dft", "energy_above_hull_meV_per_atom": 50, "magnetic_order": "none"}, "notes_on_the_results": {"notes": ["The free electrons' plasma energy is 2.16 eV (2.0 across c and 2.5 along c). The plasmon is given for light polarised along c, where the crystal conducts best. That polarisation's ε₁ first rises through zero at 0.46 eV, but with an ε₂ of 9.9 that is too damped to count as a plasmon. The lowest zero that is sharp, or has little loss, is the plasmon at 15.72 eV. By axis, the lowest plasmons are: 6.97 eV (a zero at 0.42 eV is too damped) across c and none under 8 eV (a zero at 0.46 eV is too damped) along c.", "Up to 8 eV, the mean ε₂ of the transitions between bands has local peaks of 24 at 1.5 eV, 20 at 4.0 eV and 5.3 at 7.4 eV. For light polarised along c, the ε₂ of the transitions between bands is already over 1 at 0.3 eV, the lowest energy that is looked at, so no onset is given. A clear window, in which it stays under 1 just above the plasmon, is looked for only where the plasmon lies under 5 eV.", "At 633 nm, by axis, ε is 5.4 + 12i across c and −1.2 + 12i along c. Depending on the polarisation, it reflects 41% across c and 47% along c, a contrast of 6 points.", "Between 0.5 and 5 eV, a small sphere of it in water absorbs with its most prominent peak at 2.56 eV, where its cross-section for each volume is 18 μm² per μm³ and ε is 1.8 + 6.4i for the polarisation that absorbs most. By 5 eV that cross-section has risen further, to 49. The sphere's plasmon needs ε₁ near −3.5 and a small ε₂.", "From 1.59 eV to 2.02 eV, ε₁ is negative for one polarisation and positive for another, and that is the widest of several such stretches. But to count as hyperbolic it has to be larger in size than ε₂ in both, and no such range is 0.05 eV wide. Within that stretch it comes nearest at 1.92 eV, where ε is 4.8 + 14i across c and −1.6 + 13i along c.", "The remaining notes are on the crystal's structure and ground state.", "The crystal's relaxation moved far from the starting structure.", "Another structure of this formula, one built by analogy with a form of SnS₂, in space group P6_3mc, lies 8 meV per atom below the crystal."]}, "run_times": {"this_property": ["r²SCAN+rVV10 single point with independent-particle optics (3 atoms, 756 k-points, 27 empty bands): 7.8 min on 4 vCPUs (AMD EPYC)."]}}